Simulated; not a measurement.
{"formula": "BaBi2O4", "space_group": "C2/m", "property": "large polarons", "method": {"name": "r²SCAN+rVV10, by Fröhlich's model and Feynman's solution of it, from the band masses, the Born charges and the vibrations at Γ, with the response to a field in r²SCAN", "program": "dft", "known_error": "In our tests on six simple semiconductors and halides, the electrons' coupling lay within 20% of the value that follows from measurements in five (listed by Devreese, arXiv:cond-mat/0004497) and was half of it in CuCl (whose measured phonon we took from memory), and holes, edges of d or f bands and compounds of Pb, Bi or Po weren't tested."}, "notes": ["Spin–orbit coupling is left out. Where the edge is made of the p, d or f levels of Bi, it can change a mass severalfold, and the other values change with the mass.", "Masses are in electron masses, at the polar phonons' energy from each band edge, and α is the Fröhlich coupling. The model leaves out short-range forces, which can trap a carrier whatever its α.", "Here k is in the reciprocal vectors of the cell that is given.", "The remaining notes are on the crystal's structure and ground state.", "Without spin–orbit coupling, a wide gap in r²SCAN+rVV10 of an oxide of Bi is typically within about 10% of the measured edge of absorption.", "With spin–orbit coupling a gap in r²SCAN+rVV10 is usually too narrow, so it needn't be nearer the real one than the gap without."], "caution": "The crystal's structure or ground state is in some doubt; see the notes after the results.", "structure": {"cell": {"a": 19.615, "b": 4.425, "c": 6.076, "beta": 91.65}, "sites": [["Ba", "4i", 0.232, 0, 0.2672], ["Bi", "4i", 0.0993, 0, 0.8142], ["Bi", "4i", 0.4296, 0, 0.736], ["O", "4i", 0.0843, 0, 0.165], ["O", "4i", 0.2022, 0, 0.8403], ["O", "4i", 0.3367, 0, 0.5785], ["O", "4i", 0.4033, 0, 0.0739]], "relaxed_in": "r²SCAN+rVV10", "starting_structure": "a calculated one, made by putting other elements into a structure from the Materials Project or the Crystallography Open Database and relaxing it with the learned potential PET-OMat"}, "values": {"electron_frohlich_coupling": 1.92, "electron_polaron_binding_meV": 95, "electron_polaron_mass_m_e": 0.73, "hole_frohlich_coupling": null, "hole_polaron_binding_meV": null, "hole_polaron_mass_m_e": null, "mean_longitudinal_polar_phonon_meV": 50}, "ground_state": {"method": "r²SCAN+rVV10", "program": "dft", "energy_above_hull_meV_per_atom": 0, "magnetic_order": "none"}, "notes_on_the_results": {"notes": ["ε∞ is 4.69 and ε₀ is 19.5, and 1/ε∞ − 1/ε₀, as a mean over directions, is 0.153. The longitudinal polar modes that screen most lie between 31 and 80 meV.", "Electrons, at a point near k = (0, 0.32, 0.49): the conductivity mass is 0.47, and α uses ⟨√m⟩² = 0.55. Summed over the polar modes, α is 1.92, and with a mean phonon of 48 meV the length √(ħ/2mω) is 12.0 Å. The polaron is bound by 95.4 meV, and its mass is 0.73. With the band's anisotropy, the coupling is taken to add to the polaron's mass as α = 2.31 would in a round band. By direction and band, the masses run from about 0.25 to 1.9 or more, so one mass stands for them only roughly.", "Holes, at a point near k = (0.02, 0.37, 0.49): the conductivity mass is 1.7, and α uses ⟨√m⟩² = 1.9. Summed over the polar modes, α is 3.55, and with a mean phonon of 49 meV the length √(ħ/2mω) is 6.4 Å. The polaron is bound by 181 meV, and its mass is 4.5. With the band's anisotropy, the coupling is taken to add to the polaron's mass as α = 4.19 would in a round band. By direction and band, the masses run from about 0.86 to 4.1 or more, so one mass stands for them only roughly. None of these numbers for the holes counts as a value, since in r²SCAN+rVV10 another valley, or a flat stretch of the band, lies within 0.05 eV of their edge, and the model leaves that out.", "The remaining notes are on the crystal's structure and ground state.", "The crystal's relaxation moved far from the starting structure."]}, "run_times": {"this_property": ["r²SCAN+rVV10 finite-difference Γ-point phonons with their ground state (14 atoms, 36 k-points): 18 min on 16 vCPUs (Intel Xeon).", "r²SCAN DFPT permittivity and Born charges with their ground state (14 atoms, 36 k-points, 240-point k-mesh for the field's response in a reduced basis): 5.7 min on 16 vCPUs (Intel Xeon).", "r²SCAN+rVV10 single point with band energies, 4 runs (14 atoms, 36 k-points): from 10 s (bands at 30 k-points) to 38 s (bands at 393 k-points) on 16 vCPUs (AMD EPYC), summing to 96 s.", "r²SCAN+rVV10 single point with band energies, 3 runs (14 atoms, 36 k-points): from 21 s (bands at 1 k-point) to 27 s (bands at 20 k-points) on 4 vCPUs (Intel Xeon), summing to 69 s.", "Together these used 6.8 vCPU-hours."]}}